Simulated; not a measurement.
{"formula": "Bi2Mo2O9", "space_group": "P2_1/c", "property": "the optical frequencies, with the atoms that move in each", "method": {"name": "lattice dynamics at Γ, starting from the crystal as relaxed in LDA", "program": "our DFT code", "run_in": "LDA", "as_run": ["Our DFT code calculated the vibrations at Γ by perturbation theory in LDA, for the relaxed crystal."], "in_general": "The harmonic frequencies at the zone centre of the primitive cell are calculated in the ground state's own method and magnetic order, for a metal or an insulator. They leave out the longitudinal shift, anharmonicity and the rest of the zone, so they can't show that a crystal is stable. Against 15 or more crystals' measurements, r²SCAN's and HSE06's highest frequency was typically 2 or 3% off, more if soft. Our DFT code gives the force constants, or VASP the forces on displaced atoms, from which our own scripts take them. The scripts impose the crystal's symmetry and the acoustic sum rule, and find the modes."}, "notes": ["Our DFT code calculated the vibrations at Γ by perturbation theory in LDA, for the relaxed crystal."], "structure": {"cell": {"a": 11.655, "b": 10.647, "c": 16.477, "beta": 134.59}, "sites": [["Bi", "4e", 0.0021, 0.1215, 0.244], ["Bi", "4e", 0.3374, 0.6241, 0.2531], ["Bi", "4e", 0.3471, 0.6231, 0.6014], ["Bi", "4e", 0.3497, 0.1217, 0.5972], ["Mo", "4e", 0.0039, 0.6256, 0.9217], ["Mo", "4e", 0.005, 0.6306, 0.5877], ["Mo", "4e", 0.3284, 0.6242, 0.9171], ["Mo", "4e", 0.3363, 0.1329, 0.9189], ["O", "4e", 0.088, 0.2401, 0.6844], ["O", "4e", 0.0898, 0.5078, 0.9021], ["O", "4e", 0.1029, 0.0117, 0.9115], ["O", "4e", 0.1008, 0.7459, 0.698], ["O", "4e", 0.1354, 0.2148, 0.039], ["O", "4e", 0.1486, 0.0468, 0.5976], ["O", "4e", 0.1531, 0.561, 0.5996], ["O", "4e", 0.1683, 0.6934, 0.0585], ["O", "4e", 0.2037, 0.5168, 0.8029], ["O", "4e", 0.2144, 0.2536, 0.9013], ["O", "4e", 0.2177, 0.7451, 0.9118], ["O", "4e", 0.2196, 0.0128, 0.8158], ["O", "4e", 0.433, 0.5409, 0.0437], ["O", "4e", 0.4459, 0.0593, 0.0539], ["O", "4e", 0.4576, 0.6999, 0.9093], ["O", "4e", 0.4568, 0.1917, 0.9007], ["O", "4e", 0.4713, 0.738, 0.7533], ["O", "4e", 0.4726, 0.0066, 0.748]], "relaxed_in": "LDA", "starting_structure": "a measured one from the Crystallography Open Database"}, "values": {"lowest_optical_vibration_at_Γ_in_cm⁻¹": 38, "highest_vibration_at_Γ_without_the_longitudinal_shift_in_cm⁻¹": 912}, "notes_on_the_results": {"notes": ["Optical vibrations at Γ in cm⁻¹, each with the element that has the largest share of its kinetic energy: 38 (49% Bi), 40 (47% Mo), 41 (53% Bi), 43 (58% Bi), 45 (72% Bi), 46 (60% Bi), 47 (55% Mo), 48 (72% Bi), 52 (77% Bi), 53 (86% Bi), 53 (56% Bi), 53 (76% Bi), 56 (65% Bi), 58 (79% Bi), 59 (47% Bi), 60 (82% Bi), 60 (76% Bi), 61 (54% Bi), 63 (45% Bi), 66 (82% Bi), 67 (78% Bi), 68 (80% Bi), 69 (43% Bi), 69 (65% Bi), 71 (61% Bi), 71 (66% Bi), 72 (44% Bi), 73 (37% Bi), 74 (80% Bi), 75 (70% Bi), 78 (49% Bi), 78 (44% Mo), 78 (77% Bi), 79 (44% Mo), 81 (73% Bi), 81 (56% Bi), 81 (38% Bi), 83 (66% Bi), 84 (45% Bi), 84 (39% Bi), 85 (65% Bi), 86 (35% Mo), 87 (58% Bi), 88 (57% Bi), 89 (50% Mo), 89 (59% Bi), 91 (43% Bi), 92 (48% Bi), 94 (38% Bi), 94 (35% Bi), 95 (38% Bi), 97 (56% Bi), 97 (43% Mo), 98 (42% Bi), 99 (39% Mo), 100 (39% O), 104 (40% O), 105 (42% Bi), 105 (38% Bi), 107 (43% O), 108 (43% Mo), 108 (43% Bi), 108 (36% O), 109 (39% Mo), 110 (40% Mo), 112 (37% Bi), 112 (42% O), 114 (36% Mo), 116 (44% Bi), 116 (41% O), 117 (52% Bi), 117 (41% Bi), 118 (51% Mo), 120 (37% O), 121 (42% O), 122 (39% Bi), 124 (42% O), 124 (50% Mo), 125 (40% O), 130 (45% Mo), 130 (57% Bi), 131 (41% O), 132 (49% O), 132 (44% O), 133 (45% O), 135 (42% Mo), 135 (45% O), 135 (37% Mo), 138 (53% Mo), 140 (47% O), 143 (50% O), 144 (52% Mo), 146 (58% Bi), 148 (48% O), 151 (54% O), 153 (76% O), 154 (64% O), 154 (67% O), 158 (78% O), 161 (64% O), 163 (87% O), 163 (71% O), 166 (77% O), 167 (80% O), 170 (75% O), 170 (83% O), 171 (77% O), 174 (76% O), 175 (65% O), 176 (74% O), 177 (79% O), 179 (81% O), 183 (92% O), 184 (90% O), 185 (84% O), 185 (80% O), 187 (88% O), 190 (76% O), 190 (74% O), 191 (87% O), 192 (88% O), 195 (61% O), 196 (89% O), 203 (77% O), 204 (82% O), 204 (91% O), 205 (81% O), 208 (90% O), 210 (96% O), 214 (83% O), 217 (86% O), 218 (90% O), 218 (94% O), 220 (93% O), 223 (89% O), 226 (91% O), 228 (86% O), 234 (91% O), 235 (81% O), 236 (91% O), 242 (89% O), 243 (88% O), 244 (86% O), 245 (86% O), 246 (91% O), 249 (90% O), 254 (87% O), 256 (92% O), 260 (91% O), 261 (91% O), 261 (94% O), 265 (93% O), 266 (91% O), 270 (87% O), 276 (85% O), 279 (97% O), 281 (92% O), 283 (95% O), 288 (96% O), 288 (96% O), 291 (85% O), 296 (89% O), 296 (88% O), 297 (91% O), 298 (91% O), 301 (98% O), 301 (97% O), 302 (98% O), 302 (96% O), 307 (86% O), 309 (89% O), 310 (94% O), 311 (97% O), 311 (94% O), 317 (95% O), 319 (95% O), 320 (94% O), 323 (99% O), 323 (95% O), 327 (97% O), 327 (95% O), 330 (92% O), 330 (96% O), 335 (97% O), 337 (94% O), 337 (97% O), 339 (97% O), 339 (95% O), 340 (97% O), 341 (97% O), 344 (98% O), 344 (95% O), 345 (95% O), 348 (97% O), 354 (97% O), 355 (97% O), 359 (92% O), 360 (95% O), 362 (93% O), 362 (94% O), 365 (95% O), 366 (95% O), 367 (95% O), 367 (95% O), 368 (94% O), 369 (96% O), 369 (96% O), 371 (94% O), 373 (94% O), 374 (94% O), 375 (93% O), 376 (95% O), 378 (96% O), 380 (97% O), 383 (95% O), 383 (94% O), 384 (93% O), 386 (88% O), 386 (95% O), 387 (93% O), 387 (94% O), 391 (98% O), 391 (91% O), 394 (90% O), 394 (91% O), 396 (92% O), 398 (99% O), 402 (95% O), 402 (92% O), 428 (99% O), 429 (98% O), 434 (98% O), 434 (98% O), 456 (97% O), 458 (97% O), 461 (93% O), 463 (93% O), 470 (93% O), 505 (94% O), 516 (95% O), 529 (95% O), 585 (98% O), 586 (98% O), 603 (97% O), 606 (97% O), 721 (77% O), 721 (79% O), 727 (76% O), 727 (78% O), 727 (79% O), 730 (78% O), 734 (78% O), 735 (79% O), 736 (80% O), 738 (78% O), 738 (79% O), 742 (80% O), 748 (79% O), 756 (79% O), 756 (78% O), 757 (79% O), 760 (78% O), 761 (80% O), 764 (77% O), 765 (78% O), 766 (80% O), 768 (79% O), 769 (80% O), 772 (80% O), 775 (81% O), 778 (79% O), 779 (78% O), 781 (81% O), 783 (79% O), 784 (80% O), 794 (79% O), 795 (79% O), 799 (79% O), 802 (79% O), 809 (78% O), 812 (80% O), 812 (81% O), 818 (82% O), 824 (83% O), 829 (81% O), 836 (83% O), 843 (83% O), 848 (85% O), 852 (85% O), 860 (90% O), 871 (94% O), 873 (93% O), 875 (92% O), 883 (99% O), 883 (95% O), 884 (98% O), 885 (96% O), 885 (98% O), 888 (98% O), 888 (96% O), 890 (97% O), 892 (96% O), 895 (96% O), 897 (93% O), 901 (93% O), 904 (89% O), 905 (88% O), 907 (90% O), 912 (86% O). In a polar crystal these are the transverse frequencies.", "Each element's frequency in cm⁻¹, if one of its atoms moved in every primitive cell, all in step, with the other atoms held, as a root mean square over sites and directions: Bi 118, Mo 390 and O 485. The root mean square of all the frequencies at Γ, with the three acoustic ones as zero, is 434 cm⁻¹."]}, "run_times": {"this_calculation": ["Our DFT code, LDA DFPT Γ-point phonons with their ground state (104 atoms, 12 k-points): 30 min on 16 vCPUs (AMD EPYC)."]}}